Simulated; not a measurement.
{"formula": "ScNi15Zn4", "space_group": "P4/mmm", "property": "magnetocrystalline anisotropy and orbital moments", "method": {"name": "r²SCAN with spin–orbit coupling, in the projected form, by second variation, summed by tetrahedra, without the spins' canting", "program": "dft", "known_error": "On 20 ferromagnetic metals in our tests, given their measured structures and orders, it had the measured easy direction for 16 and the anisotropy constant within a factor of two for 10, but another order can reverse its sign. r²SCAN has no unique form for spins that can tilt. On 60 random magnets with small cells, in the DFT code but with smearing, older PAW data and coarser k-meshes, the spin–orbit part in its multicollinear form, which we trust less, differed from the projected form's by a median of 21%, and had the other sign for 6."}, "notes": ["The anisotropy is for 0 K, and includes the dipolar energy. We haven't tested the orbital moments against measurements.", "An element's sites are numbered as they come in the structure.", "The remaining notes are on the crystal's structure and ground state.", "r²SCAN can give a metal moments that are too large, or that the real one lacks, and can choose the wrong order."], "caution": "Some of these results are doubtful; see the notes after them.", "structure": {"cell": {"a": 3.573, "c": 17.69}, "sites": [["Sc", "1a", 0, 0, 0], ["Ni", "1c", 0.5, 0.5, 0], ["Ni", "2e", 0, 0.5, 0.5], ["Ni", "2h", 0.5, 0.5, 0.2047], ["Ni", "2h", 0.5, 0.5, 0.402], ["Ni", "4i", 0, 0.5, 0.1078], ["Ni", "4i", 0, 0.5, 0.3036], ["Zn", "2g", 0, 0, 0.2061], ["Zn", "2g", 0, 0, 0.4018]], "relaxed_in": "r²SCAN", "starting_structure": "a calculated one from the Alexandria database"}, "values": {"anisotropy_constant_MJ_per_m3": -0.0043, "anisotropy_energy_meV_per_magnetic_atom": -0.0004, "easy_plane_at_right_angles_to": "c", "direction_is_clear_of_the_k_point_error": false, "spin_magnetisation_T": 0.34, "orbital_moments_μB": {"spins along c": {"Sc": -0.002, "Ni1": 0.015, "Ni2": 0.031, "Ni3": 0.047, "Ni4": 0.047, "Ni5": 0.029, "Ni6": 0.033}, "spins along a": {"Sc": -0.002, "Ni1": 0.017, "Ni2": 0.036, "Ni3": 0.04, "Ni4": 0.035, "Ni5": 0.029, "Ni6": 0.036}}}, "ground_state": {"method": "r²SCAN", "program": "dft", "energy_above_hull_meV_per_atom": 36, "magnetic_order": "ferromagnetic"}, "notes_on_the_results": {"notes": ["Spin–orbit coupling is added to the collinear state by second variation. In r²SCAN the spin moments within atomic spheres are Sc −0.09, Ni1 0.29, Ni2 0.53, Ni3 0.58, Ni4 0.55, Ni5 0.46, Ni6 0.53 μB.", "The spins come out lying in the plane at right angles to c. Along c they cost 0.0004 meV per magnetic atom more, so K = −0.0043 MJ/m³, to within about 0.0179 from the k-points and how they are summed. K is too near its error, so which direction is easier isn't settled.", "In meV per magnetic atom, the energy along a less that along c is made of −0.0006 from spin–orbit coupling in second variation with smearing, +0.0004 from removing the smearing and −0.0002 from the dipolar fields between the atoms (without a sample's shape). Half the change in each element's spin–orbit energy is Sc +0.0002, Ni −0.0016, Zn +0.0006. That splits what two elements cause together equally between them, and would add up to the first part if second order were exact. The shares leave out what removing the smearing adds, so they are at best a rough guide to which element causes the anisotropy.", "Orbital moments are means over a site's atoms, projected on orthogonalised (Löwdin) atomic orbitals, in second variation, and positive where parallel to the atom's spin.", "The anisotropy field 2|K|/M would be 0.0320 T, but no field, magnetic hardness or energy product is given as a value, since K's sign isn't settled.", "The dipolar part is summed over the spin density of the run without spin–orbit coupling. It leaves out each atom's field on itself, taking an atom to be all the points that lie nearest to it.", "In its projected form, r²SCAN sees the spin density only along the direction that is being tested, so a tilt of the spins away from that direction has no exchange field. Symmetry lets the spins cant when they lie along some of these directions. The projected form leaves out the energy of that canting, which can exceed the whole anisotropy, and reverse its sign.", "The finest k-mesh has 2,904 points. The directions' energies are summed on it by tetrahedra, which have no smearing but converge more slowly with the k-mesh. The density, the spin and orbital moments and the elements' shares have a Gaussian smearing of 0.1 eV. The PAW data and the cutoff, of 528 eV, are the defaults of the DFT code."]}, "run_times": {"this_property": ["r²SCAN single point (20 atoms, 363 k-points, spin-polarised): 32 s on 8 vCPUs (Intel Xeon).", "NumPy and SciPy, dipolar sum over the spin density: 7 s on 8 vCPUs (Intel Xeon).", "r²SCAN single point with force-theorem magnetic anisotropy, continued from the converged state (20 atoms, 363 k-points, 2,904-point k-mesh for the non-self-consistent bands, spin-polarised): 7.9 min on 8 vCPUs (Intel Xeon).", "Together these used 68 vCPU-minutes."]}}